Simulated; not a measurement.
{"material": "amorphous Si₁₅As₅Te₅₀S₃₀", "nominal_atomic_percent": {"As": 5.0, "S": 30.0, "Si": 15.0, "Te": 50.0}, "how_its_cells_were_made": "A learned potential (a NEP) cooled 6 melts of about 100 atoms (starting temperature 1200 K) at 0.7 K/ps, under 0.3 GPa, and another, PET-MAD, annealed them. VASP, in r²SCAN+rVV10 without spin, then relaxed each glass's atoms and volume at 0 K. The melts were cooled under a load, which was chosen to bring six trial glasses near their measured densities. So fast a quench leaves more disorder than a real glass has, and the composition may really crystallise or unmix.", "caution": "Some of these results are doubtful; see the notes after them.", "cell": "Number 3 of 6. One cell's values scatter about the glass's.", "atoms_in_the_cell": {"As": 4, "S": 30, "Si": 15, "Te": 50}, "structure": {"method": "A learned potential's quench, last relaxed in r²SCAN+rVV10 by our DFT code.", "cubic_cell_side_angstrom": 14.764, "positions_angstrom": {"As": [[0.84, 6.92, 5.64], [14.15, 3.76, 13.21], [9.99, 7.25, 8.68], [8.26, 2.66, 8.81]], "S": [[4.42, 8.0, 1.73], [0.6, 11.09, 14.64], [7.27, 11.0, 12.76], [0.86, 9.19, 5.37], [12.19, 9.61, 7.05], [4.82, 9.69, 5.18], [9.51, 10.23, 10.13], [4.3, 5.61, 4.57], [7.37, 9.98, 1.44], [1.97, 10.24, 11.85], [0.2, 5.43, 11.71], [13.02, 10.52, 10.4], [10.56, 12.59, 12.05], [2.34, 10.97, 2.88], [4.13, 11.37, 14.54], [10.02, 9.54, 13.71], [12.13, 6.95, 9.42], [11.6, 12.69, 8.49], [13.63, 5.44, 14.72], [3.33, 12.47, 6.0], [13.63, 8.52, 12.86], [3.04, 9.71, 8.26], [0.17, 11.69, 7.61], [13.37, 6.53, 6.11], [7.12, 7.61, 14.02], [1.65, 7.6, 14.2], [7.14, 6.48, 2.56], [0.28, 8.25, 8.72], [5.19, 12.51, 2.94], [4.34, 4.47, 1.52]], "Si": [[1.08, 9.74, 7.41], [7.95, 9.55, 14.19], [3.5, 12.28, 1.64], [3.62, 3.88, 3.45], [0.73, 9.35, 13.4], [13.03, 11.08, 8.34], [9.31, 10.84, 12.16], [5.01, 6.15, 2.63], [14.64, 6.69, 13.35], [2.29, 11.64, 13.45], [6.49, 8.04, 1.25], [3.92, 11.39, 4.25], [4.3, 10.81, 6.94], [11.17, 11.59, 10.27], [13.16, 7.83, 7.78]], "Te": [[9.33, 12.49, 3.21], [2.3, 14.44, 1.11], [13.13, 14.51, 14.06], [4.82, 0.5, 9.36], [0.74, 6.48, 3.06], [5.97, 7.98, 9.85], [2.49, 13.96, 12.52], [7.97, 3.16, 1.53], [1.97, 0.4, 3.78], [8.85, 6.13, 10.75], [10.73, 4.06, 11.19], [11.8, 3.63, 8.65], [2.29, 3.53, 7.01], [5.07, 5.26, 12.83], [9.17, 13.9, 0.44], [7.59, 7.06, 6.22], [11.33, 3.62, 3.73], [10.25, 1.55, 7.54], [3.09, 5.4, 8.81], [12.45, 14.03, 5.3], [6.25, 11.46, 8.4], [13.83, 12.76, 3.3], [2.13, 0.99, 8.14], [10.4, 7.52, 2.43], [9.54, 8.59, 4.89], [12.08, 0.96, 11.87], [13.17, 1.89, 4.89], [1.66, 2.84, 14.14], [7.78, 0.5, 10.36], [9.59, 5.22, 7.02], [4.56, 1.61, 4.09], [12.73, 8.89, 2.47], [10.84, 2.64, 1.2], [3.41, 3.24, 11.95], [13.77, 1.83, 0.96], [7.52, 14.0, 6.55], [6.99, 0.44, 1.26], [7.34, 3.11, 4.44], [5.91, 5.41, 8.65], [5.36, 1.47, 13.72], [4.04, 7.54, 11.76], [1.08, 3.74, 3.41], [6.22, 2.57, 7.14], [14.42, 1.31, 10.19], [8.29, 11.45, 5.63], [8.7, 0.32, 4.25], [7.63, 2.33, 12.46], [0.47, 13.54, 10.66], [12.13, 11.47, 1.53], [4.53, 12.69, 10.31]]}}, "density": {"method": "The volume that VASP's r²SCAN+rVV10 gave after the learned potential's quench.", "known_error": "It was about 4% under the measured density in 32 chalcogenide glasses and films.", "g_per_cm3": 4.16}, "thermal_conductivity": {"method": "Calculated by the harmonic theory of Allen and Feldman, in r²SCAN+rVV10 without spin, by our plane-wave PAW DFT code. That relaxed the cell's atoms again at its volume, to 0.003 eV/Å, and found its force constants by perturbation theory, at 300 eV and Γ. They were interpolated to 4×4×4 wavevectors, with the long-ranged forces of the Born charges. A mode's diffusivity sums its couplings to the others by the heat flux, and we gave that sum's delta function a Gaussian's standard deviation of 0.44 meV, which is four spacings of the lower half of the modes. The modes have Bose–Einstein statistics, and the structure is frozen at every temperature. Anharmonicity, the long free paths of sound waves, any electrons' heat and a film's interfaces are left out.", "known_error": "It usually reads low, and it failed its check on changes. For about 35 chalcogenide glasses and films at room temperature, it gave a median of about 0.75 of the measured value, and 0.6 to 1.15 for eight in ten. Most bulk selenides read about 0.7, as did Ge₂Sb₂Te₅, the best-measured film, while one laboratory's films and two Te-rich glasses mostly read high. It followed the changes among bulk Ge–Ga–Se glasses, but among like tellurides it did worse than assuming none. Other temperatures are unchecked, and many such glasses soften or crystallise below 600 K.", "cautions": ["Some of these results are doubtful; see the notes after them."], "at_300_k_w_per_m_k": 0.125, "along_x_y_and_z_at_300_k_w_per_m_k": [0.128, 0.118, 0.131], "by_temperature_w_per_m_k": {"100 K": 0.112, "150 K": 0.119, "200 K": 0.122, "250 K": 0.124, "300 K": 0.125, "400 K": 0.127, "500 K": 0.128, "600 K": 0.128}, "notes_on_the_results": {"cautions": ["In this cell, some interpolated modes away from Γ are imaginary, and are left out.", "It had an imaginary mode of 1.0 cm⁻¹ at Γ, and was pushed along that and relaxed again."]}}, "dielectric_response": {"method": "Perturbation theory in r²SCAN+rVV10 by our DFT code, on one shifted k-point, with the ions' part from the harmonic modes at Γ. One soft mode can dominate that part in a cell.", "known_error": "These weren't checked against measurements, and defect levels in a quenched cell's gap can inflate them. In 99 chalcogenide cells the electronic constant was a median 6% above that of a method in VASP, and the static one 9%. In this cell, the program warned that the k-points may be too few for this response.", "electronic_dielectric_constant": 9.84, "static_dielectric_constant": 27.9, "mean_born_charges_e": {"As": 1.84, "S": -1.47, "Si": 2.62, "Te": -0.05}}, "notes_on_the_results": {"caution": ["Some or all of this glass's cells have partly unmixed, into domains about as wide as a cell. So the values can depend on the cell's size, and needn't be a uniform glass's. "]}, "run_times": ["r²SCAN+rVV10 relaxation, perturbation theory with a field and Allen–Feldman sums in our DFT code (99 atoms): 1,691 s on 16 vCPUs (AMD EPYC)."]}